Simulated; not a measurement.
{"formula": "Pt5Cu7", "space_group": "C222", "property": "Bader charges", "method": {"name": "r²SCAN, with Bader's analysis of the density", "program": "our DFT code", "known_error": "In our tests on over 100 crystals, our DFT code's and VASP's mean charges of an element differed by 0.01 e in the median, and by about 0.3 e at most, in perchlorates, where our DFT code's match a calculation with all the electrons."}, "notes": ["Sites are numbered by element in the order of the structure's list, and are given only where an element's atoms differ by 0.05 e or more.", "A Bader charge is not an oxidation state: in a salt it's usually smaller, and in an alloy it also counts how the atoms share the space.", "Our own script averages the atoms' charges, and gives any maximum of the density on a bond between two like atoms of a non-metal or metalloid to those atoms.", "Electrons between the atoms, as in an electride, count as an atom's unless the density has a maximum there.", "The values leave out spin–orbit coupling."], "values": {"mean_charges_e": {"Pt": -0.4, "Cu": 0.29}, "charges_of_unlike_sites_e": {"Pt1": -0.32, "Pt2": -0.44, "Pt3": -0.4, "Cu1": 0.33, "Cu2": 0.24, "Cu3": 0.33, "Cu4": 0.26}, "mean_basin_volumes_Å3": {"Pt": 16.6, "Cu": 11.0}}, "structure": {"cell": {"a": 5.27, "b": 7.522, "c": 8.055}, "sites": [["Pt", "2a", 0, 0, 0], ["Pt", "4i", 0, 0, 0.3358], ["Pt", "4k", 0.25, 0.25, 0.8297], ["Cu", "2b", 0, 0.5, 0], ["Cu", "4j", 0, 0.5, 0.3389], ["Cu", "4k", 0.25, 0.25, 0.1682], ["Cu", "4k", 0.25, 0.25, 0.4982]], "relaxed_in": "r²SCAN", "starting_structure": "a calculated one from the Alexandria database"}, "ground_state": {"method": "r²SCAN", "program": "our DFT code", "energy_above_hull_meV_per_atom": 24, "magnetic_order": "none"}, "run_times": {"this_property": ["Our DFT code, r²SCAN single point with Bader charges (12 atoms, 576 k-points): 19 s on 16 vCPUs (AMD EPYC)."]}}